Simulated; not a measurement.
{"formula": "InCrBr6", "space_group": "C2", "property": "relaxed structure and formation energy", "method": {"name": "r²SCAN+U+rVV10 (U = 1 eV on Cr)", "program": "dft", "known_error": "On oxides and halides with a U in our tests, it missed measured formation enthalpies by 0.03 eV per atom and volumes by 2% on average. Its competing phases and elements may have used any of our builds. Put on one zero, their energies agreed within 0.13 meV per atom in nine of ten, but about one magnetic run in fifty ended in another state."}, "notes": ["A learned potential took the relaxation's first steps, and DFT finished it. No distortion of lower symmetry was looked for, except any that an order of spins or orbitals brings, so the crystal may be unstable against one.", "The hull is built from a list of measured and predicted phases of these elements, in the same method. Most of those were relaxed by a learned potential and then loosely by DFT, which in a few left the potential's cell as it was.", "The energies of the metals with a U, and of O₂, F₂ and Cl₂, each have a shift that is fitted to measured formation enthalpies.", "A label such as Br1 counts that element's sites, in the structure's order.", "Through its 6 Br, In shares edges with 3 Cr. Through its 6 Br, Cr shares edges with 3 In.", "The formation energy is relative to fcc In, Cr's fitted energy and solid Br₂.", "Our list of phases has no other structure of this formula, so none was compared.", "Its gap is called direct or indirect in the zone of the magnetic cell, which is twice as large as the crystal's primitive cell and folds its bands.", "In our tests on five chlorides and bromides, the gap in r²SCAN with a U was up to 1.5 eV too narrow.", "r²SCAN+U+rVV10 can choose the wrong magnetic order, or give one to a crystal that really has none."], "values": {"formation_energy_eV_per_atom": -0.994, "energy_above_hull_meV_per_atom": 7, "band_gap_eV": 2.26, "gap_is_direct": false, "least_direct_gap_eV": 2.32, "density_g_per_cm3": 4.64, "volume_Å3_per_atom": 28.9, "magnetic_order": "antiferromagnetic", "kind_of_order_is_decided_in_this_method": true, "net_moment_μB_per_formula_unit": 0.0, "dimensions_of_bonding": 2, "is_polar": true, "nearest_neighbours_Å": {"Cr–Br": 2.52, "In–Br": 2.67}, "neighbours": {"In": "6 Br (2 at 2.67, 2 at 2.68 and 2 at 2.69 Å) [InBr₆ octahedron, angles 83 to 93°]", "Cr": "6 Br (4 at 2.52 and 2 at 2.53 Å) [CrBr₆ octahedron]", "Br1": "1 Cr at 2.53 Å and 1 In at 2.68 Å (Cr–Br–In 93°)", "Br2": "1 Cr at 2.52 Å and 1 In at 2.67 Å (Cr–Br–In 94°)", "Br3": "1 Cr at 2.52 Å and 1 In at 2.69 Å (Cr–Br–In 93°)"}, "shortest_distances_of_other_pairs_Å": {"In–Cr": 3.78}, "lowest_mixture_of_other_formulas": [{"formula": "CrBr3", "space_group": "R-3", "share_of_atoms": 0.5, "formation_energy_eV_per_atom": -0.996, "structure_is_from": "the Materials Project"}, {"formula": "InBr3", "space_group": "C2/m", "share_of_atoms": 0.5, "formation_energy_eV_per_atom": -1.007, "structure_is_from": "the Materials Project"}], "energy_above_that_mixture_meV_per_atom": 7}, "structure": {"cell": {"a": 6.56, "b": 11.345, "c": 6.57, "beta": 108.96}, "sites": [["In", "2a", 0, 0, 0], ["Cr", "2a", 0, 0.6669, 0], ["Br", "4c", 0.2268, 0.8242, 0.2419], ["Br", "4c", 0.2345, 0.664, 0.7632], ["Br", "4c", 0.2379, 0.5129, 0.2396]], "relaxed_in": "r²SCAN+U+rVV10 (U = 1 eV on Cr)", "before_relaxation": {"source": "a calculated one from the Open Quantum Materials Database", "space_group": "C2", "cell": {"a": 6.681, "b": 11.564, "c": 6.999, "beta": 108.94}, "sites": [["In", "2a", 0, 0, 0], ["Cr", "2a", 0, 0.6668, 0], ["Br", "4c", 0.219, 0.8224, 0.2281], ["Br", "4c", 0.228, 0.6606, 0.7749], ["Br", "4c", 0.239, 0.5177, 0.2265]]}}, "notes_on_the_results": {"notes": ["The strongest bonds, judged by their lengths, form layers, and the shortest contact between those is Br–Br at 3.81 Å.", "Occupations of the d shells' natural orbitals, out of 1 for each spin, with U = 1 eV on Cr: Cr, majority 0.99 × 3, 0.43 × 2 and minority 0.26 × 2, 0.07 × 3."]}, "run_times": {"relaxation_and_ground_state": ["The learned potential PET-OMat, first guess at the structure, which DFT may not use (8 atoms): 10 s on 4 vCPUs (AMD EPYC).", "r²SCAN+U+rVV10 single point, 10 runs: from 10 s (8 atoms, 3×3×3 k-mesh, light settings) to 25 s (8 atoms, 32 k-points, spin-polarised) on 4 vCPUs (Intel Xeon), summing to 2.5 min.", "r²SCAN+U+rVV10 single point, 2 runs (16 atoms, 18 k-points, spin-polarised, light settings): 5 to 10 s each on 16 vCPUs.", "r²SCAN+U+rVV10 relaxation, 5 runs (spin-polarised): from 15 s (8 atoms, 36 k-points, 2 steps) to 59 s (16 atoms, 96 k-points, 2 steps) on 16 vCPUs (Intel Xeon), summing to 2.6 min.", "r²SCAN+U+rVV10 single point with band energies, 2 runs (16 atoms, 96 k-points, spin-polarised): 45 s (bands at 52 k-points) and 61 s (bands at 107 k-points) on 16 vCPUs (Intel Xeon).", "Together these used 84 vCPU-minutes."]}}